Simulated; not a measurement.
{"material": "amorphous SiO₂/largely crystalline HfO₂ with an oxide layer of 75% Ca and 25% Li", "family": "dipole layers between amorphous silica and largely crystalline hafnia", "design": {"dopant": "Ca", "codopant": "Li", "share": 25}, "added_cations_1e14_per_cm2": {"Ca": 5.44, "Li": 1.81}, "method": "Learned potentials made this structure. NEP89 quenched the two films, and PET-MAD relaxed them, and then, with every mass set to 25 u, melted the middle of the stack at 5000 K, held it at 3200 K for 4.5 ps, cooled it to 1400 K in 9 ps and then to 100 K, and relaxed it. r²SCAN at 500 eV (PAW, Γ point, dipole correction) then relaxed it for up to 12 steps, towards 0.12 eV/Å. Atoms tagged 0 stayed where the potentials put them, and those tagged 2 moved as one body. The undoped stacks' and crystalline oxides' values were calculated beforehand in the DFT code, with the same PAW files. A threshold shift is the vacuum step of a blank, which is the same stack with a layer of HfO₂, less this stack's.", "check_against_measurements": "This method missed its check: for six elements, differences between mean shifts were 0.32 V off, where 0.25 was allowed and predicting no change gives 0.44. That supports a large change's direction, and not its size. The other quantities are unchecked. No measured shift was compared for Ca. No measured shift was compared for Li.", "limits": "There is no silicon channel, gate metal or fixed charge, and the layer was put at the interface by hand. The potentials have no explicit long-range electrostatics. PET-MAD's energies favour large dipoles more than r²SCAN's do, so it probably exaggerates differences between layers. The slab's free faces can set its gap. The melt's height is fixed by an assumed volume for each oxide, which the added thickness mostly repeats.", "note": "This is one small glass. Its step scatters from glass to glass by 0.6 to 1.2 V, depending on the layer, so only the mean of many is a prediction. A state's shares are as the DFT code divides it among the atoms, and another division would give other shares.", "zero_of_the_shifts": "The blank only adds HfO₂ to HfO₂, which should shift nothing, yet its vacuum step lies 0.26 ± 0.05 V from that of the stack with no layer, for an unknown cause. So the zero of these shifts is unsure by about that much, and those from the blank were mostly more negative than the measured ones.", "threshold_shift_of_all_cells_V": {"mean": -0.834, "standard_error": 0.082, "cells": 124, "mean_from_the_stack_with_no_layer": -0.563}, "r2SCAN": {"vacuum_step_hafnia_less_silica_eV": -2.337, "slab_gap_eV": 2.294, "highest_filled_state_shares": {"O": 0.94, "Si": 0.05, "Hf": 0.0, "Ca": 0.01, "Li": 0.0}, "lowest_empty_state_shares": {"O": 0.45, "Si": 0.0, "Hf": 0.54, "Ca": 0.01, "Li": 0.0}, "threshold_shift_V": 0.635, "largest_force_left_eV_per_angstrom": 0.107, "dopants": {"Ca": {"effective_coordination_number": 4.41, "oxygen_bond_angstrom": 2.294, "share_of_its_oxygens_on_Si": 0.54, "share_of_its_oxygens_on_Hf": 0.58}, "Li": {"effective_coordination_number": 4.16, "oxygen_bond_angstrom": 2.089, "share_of_its_oxygens_on_Si": 0.45, "share_of_its_oxygens_on_Hf": 0.64}}, "Si_O_Si_bridges": 41, "oxygens_on_one_Si": 15, "O_O_bonds": 0}, "structure_from_the_learned_potentials": {"cell_angstrom": [10.5, 10.5, 28.0], "elements": "O O O O O Si Si Si Si O Si Si O O O O O O O O Si Si O O Si Si O O O O Si O O Si Si O O Si O O Si Si Si Si O Si O O O O O O Si Si O O O Si O O O O O Si O O O O O Si O O Hf O Hf Hf Hf Hf O O O O O O O O O O O Hf O O O O O O O O O O O O O O Hf Hf Hf O O O O O Hf Hf Hf O O O O O Hf Hf Hf Hf Hf Hf O Hf O Hf Hf O O O O O Hf Hf O O Hf O O O Ca O Ca O Ca Ca Li Li O Ca O O O Ca O", "tags": "011010011110010011100101011000111100001111111011100001110000000000111001221111211121211221222121121212211212212121211212122122221122111121222112111111111111111", "positions_angstrom": [[1.5, 6.109, 8.496], [1.092, 2.644, 11.958], [1.107, 0.089, 11.125], [9.453, 1.032, 5.169], [3.667, 9.299, 14.575], [4.208, 8.184, 6.174], [9.647, 2.476, 5.964], [8.146, 5.911, 13.832], [10.419, 9.67, 10.466], [2.194, 7.969, 11.922], [7.621, 4.052, 9.459], [3.072, 6.487, 8.362], [7.533, 4.379, 7.865], [7.476, 7.958, 10.951], [8.498, 3.562, 5.55], [2.8, 2.696, 7.488], [2.366, 1.818, 9.769], [0.326, 2.705, 14.456], [4.721, 7.68, 12.319], [9.347, 2.106, 7.527], [7.524, 4.675, 6.279], [8.183, 6.595, 10.756], [7.769, 8.031, 7.608], [1.038, 4.931, 13.311], [6.704, 9.218, 7.638], [0.216, 7.104, 8.856], [6.948, 9.333, 14.195], [3.265, 4.152, 5.404], [8.193, 6.123, 5.894], [9.105, 8.671, 5.368], [1.387, 3.399, 13.397], [7.2, 5.471, 10.154], [9.377, 0.221, 9.652], [6.335, 2.073, 11.305], [9.963, 10.041, 5.68], [0.976, 9.902, 5.161], [5.645, 8.907, 6.452], [2.952, 1.328, 8.353], [5.806, 0.553, 10.882], [3.811, 9.392, 10.507], [0.063, 1.025, 15.172], [3.578, 7.861, 11.146], [1.924, 1.434, 11.244], [4.043, 2.079, 13.275], [9.669, 6.522, 9.966], [2.338, 2.895, 5.931], [7.672, 1.765, 12.112], [3.608, 6.793, 9.896], [9.011, 3.559, 10.012], [3.351, 7.867, 7.527], [0.69, 3.065, 5.799], [9.98, 10.101, 7.302], [4.397, 5.188, 6.042], [4.968, 10.218, 9.757], [5.906, 9.154, 9.027], [5.194, 2.73, 12.338], [5.934, 4.643, 5.839], [2.359, 10.478, 5.776], [3.961, 5.355, 7.61], [3.424, 9.337, 5.354], [2.252, 0.192, 7.408], [2.692, 1.472, 5.181], [4.458, 0.77, 8.616], [8.807, 7.499, 6.501], [10.143, 7.243, 7.364], [4.354, 6.725, 5.427], [0.596, 8.584, 9.442], [8.692, 5.952, 12.27], [6.443, 2.985, 9.972], [9.003, 0.622, 8.084], [7.481, 0.161, 7.654], [6.599, 6.262, 14.062], [3.972, 4.962, 22.41], [5.122, 3.211, 22.835], [7.929, 9.949, 15.783], [4.545, 0.08, 16.104], [9.221, 3.595, 15.935], [1.627, 9.175, 15.439], [10.372, 3.221, 22.839], [1.325, 10.328, 19.201], [4.271, 8.025, 18.505], [0.046, 5.051, 16.296], [2.68, 3.219, 22.786], [0.714, 1.466, 16.654], [5.443, 4.963, 21.021], [4.261, 6.375, 15.21], [6.565, 3.196, 19.187], [5.442, 8.464, 21.019], [10.369, 10.22, 22.834], [6.248, 8.393, 18.265], [7.927, 10.218, 22.785], [7.969, 8.468, 20.827], [5.444, 1.466, 21.016], [6.667, 0.851, 16.688], [2.678, 10.216, 22.782], [9.017, 0.352, 18.253], [9.995, 9.858, 15.479], [2.722, 1.471, 20.827], [1.462, 2.982, 19.107], [2.72, 8.47, 20.822], [9.065, 2.986, 18.088], [5.12, 10.215, 22.832], [5.117, 6.713, 22.834], [2.979, 3.249, 13.803], [5.178, 7.849, 14.223], [1.308, 10.221, 21.309], [3.464, 2.598, 18.848], [7.971, 4.967, 20.829], [10.368, 6.717, 22.835], [1.319, 0.363, 14.305], [7.926, 6.721, 22.785], [4.087, 1.287, 17.672], [6.561, 3.215, 21.309], [7.386, 1.399, 18.487], [1.311, 3.221, 21.311], [5.71, 8.94, 16.406], [6.504, 6.474, 19.048], [7.972, 1.47, 20.828], [6.464, 10.183, 19.171], [7.93, 3.218, 22.786], [9.779, 7.054, 16.623], [3.97, 8.464, 22.407], [9.221, 8.468, 22.413], [7.822, 4.877, 18.636], [6.557, 6.715, 21.31], [9.224, 4.967, 22.413], [2.676, 6.72, 22.778], [3.976, 1.464, 22.41], [1.759, 6.704, 19.196], [0.162, 1.391, 18.504], [6.559, 10.216, 21.309], [0.192, 8.47, 21.023], [3.166, 1.119, 12.27], [3.884, 4.145, 17.829], [9.347, 6.071, 18.353], [7.514, 4.562, 16.681], [9.224, 1.47, 22.414], [2.299, 8.58, 18.618], [0.194, 1.474, 21.023], [2.721, 4.965, 20.825], [1.306, 6.719, 21.306], [9.064, 6.892, 14.717], [1.196, 7.448, 14.738], [0.192, 4.969, 21.021], [0.326, 7.121, 12.657], [8.948, 1.521, 15.343], [7.664, 9.822, 12.011], [0.826, 8.184, 17.202], [5.645, 4.65, 15.365], [2.153, 5.585, 15.242], [0.56, 5.21, 18.742], [2.487, 9.746, 12.675], [8.11, 8.311, 17.064], [9.217, 3.362, 12.107], [8.381, 4.322, 14.215], [4.647, 1.454, 14.612], [2.879, 9.672, 16.944], [4.019, 5.888, 19.101], [9.773, 9.042, 11.773]]}, "structure_after_r2SCAN": {"cell_angstrom": [10.5, 10.5, 28.0], "elements": "O O O O O Si Si Si Si O Si Si O O O O O O O O Si Si O O Si Si O O O O Si O O Si Si O O Si O O Si Si Si Si O Si O O O O O O Si Si O O O Si O O O O O Si O O O O O Si O O Hf O Hf Hf Hf Hf O O O O O O O O O O O Hf O O O O O O O O O O O O O O Hf Hf Hf O O O O O Hf Hf Hf O O O O O Hf Hf Hf Hf Hf Hf O Hf O Hf Hf O O O O O Hf Hf O O Hf O O O Ca O Ca O Ca Ca Li Li O Ca O O O Ca O", "tags": "011010011110010011100101011000111100001111111011100001110000000000111001221111211121211221222121121212211212212121211212122122221122111121222112111111111111111", "positions_angstrom": [[1.5, 6.109, 8.496], [1.058, 2.588, 11.879], [1.147, 0.031, 11.055], [9.453, 1.032, 5.169], [3.715, 9.248, 14.401], [4.208, 8.184, 6.174], [9.647, 2.476, 5.964], [8.145, 5.82, 13.721], [10.414, 9.644, 10.448], [2.202, 7.918, 11.906], [7.576, 4.017, 9.435], [3.072, 6.487, 8.362], [7.533, 4.379, 7.865], [7.493, 7.931, 10.86], [8.498, 3.562, 5.55], [2.8, 2.696, 7.488], [2.351, 1.835, 9.744], [0.366, 2.634, 14.362], [4.753, 7.597, 12.236], [9.347, 2.106, 7.527], [7.524, 4.675, 6.279], [8.159, 6.546, 10.681], [7.769, 8.031, 7.608], [0.971, 4.882, 13.182], [6.704, 9.218, 7.638], [0.208, 7.074, 8.843], [6.978, 9.24, 14.022], [3.265, 4.152, 5.404], [8.193, 6.123, 5.894], [9.105, 8.671, 5.368], [1.369, 3.369, 13.285], [7.145, 5.426, 10.133], [9.366, 0.201, 9.654], [6.311, 2.058, 11.262], [9.963, 10.041, 5.68], [0.976, 9.902, 5.161], [5.645, 8.907, 6.452], [2.952, 1.328, 8.353], [5.757, 0.541, 10.883], [3.794, 9.361, 10.496], [0.097, 0.908, 14.986], [3.581, 7.818, 11.116], [1.917, 1.394, 11.194], [4.033, 2.091, 13.192], [9.652, 6.461, 9.918], [2.338, 2.895, 5.931], [7.652, 1.75, 12.056], [3.621, 6.754, 9.882], [8.967, 3.506, 9.96], [3.351, 7.867, 7.527], [0.69, 3.065, 5.799], [9.98, 10.101, 7.302], [4.397, 5.188, 6.042], [4.943, 10.2, 9.745], [5.907, 9.152, 9.031], [5.195, 2.754, 12.29], [5.934, 4.643, 5.839], [2.359, 10.478, 5.776], [3.961, 5.355, 7.61], [3.424, 9.337, 5.354], [2.252, 0.192, 7.408], [2.692, 1.472, 5.181], [4.458, 0.77, 8.616], [8.807, 7.499, 6.501], [10.143, 7.243, 7.364], [4.354, 6.725, 5.427], [0.578, 8.545, 9.443], [8.676, 5.897, 12.172], [6.4, 2.941, 9.911], [9.003, 0.622, 8.084], [7.481, 0.161, 7.654], [6.598, 6.14, 13.984], [4.061, 4.831, 22.167], [5.212, 3.08, 22.592], [7.987, 9.844, 15.586], [4.597, -0.014, 15.918], [9.28, 3.498, 15.753], [1.676, 9.092, 15.257], [10.461, 3.09, 22.596], [1.397, 10.208, 18.987], [4.346, 7.903, 18.273], [0.104, 4.951, 16.143], [2.769, 3.088, 22.543], [0.789, 1.292, 16.464], [5.532, 4.831, 20.778], [4.276, 6.321, 15.132], [6.604, 3.072, 18.96], [5.531, 8.333, 20.775], [10.458, 10.089, 22.591], [6.326, 8.269, 18.054], [8.016, 10.087, 22.541], [8.058, 8.337, 20.584], [5.532, 1.334, 20.773], [6.717, 0.743, 16.474], [2.767, 10.084, 22.538], [9.087, 0.254, 18.024], [10.038, 9.741, 15.29], [2.811, 1.34, 20.583], [1.564, 2.865, 18.873], [2.809, 8.338, 20.579], [9.127, 2.883, 17.89], [5.209, 10.083, 22.588], [5.206, 6.581, 22.59], [2.964, 3.267, 13.692], [5.229, 7.759, 14.124], [1.397, 10.089, 21.065], [3.589, 2.52, 18.643], [8.06, 4.835, 20.586], [10.457, 6.586, 22.592], [1.329, 0.264, 14.086], [8.015, 6.59, 22.541], [4.172, 1.165, 17.524], [6.65, 3.084, 21.066], [7.45, 1.285, 18.249], [1.4, 3.09, 21.067], [5.76, 8.83, 16.21], [6.572, 6.346, 18.823], [8.061, 1.339, 20.585], [6.54, 10.065, 18.941], [8.019, 3.087, 22.543], [9.857, 6.982, 16.438], [4.059, 8.332, 22.164], [9.31, 8.336, 22.169], [7.905, 4.757, 18.413], [6.646, 6.583, 21.067], [9.313, 4.836, 22.17], [2.765, 6.588, 22.534], [4.065, 1.333, 22.167], [1.849, 6.564, 18.95], [0.243, 1.265, 18.303], [6.648, 10.085, 21.066], [0.281, 8.338, 20.779], [3.175, 1.117, 12.201], [3.99, 4.021, 17.538], [9.409, 5.975, 18.16], [7.54, 4.444, 16.489], [9.313, 1.338, 22.17], [2.377, 8.468, 18.397], [0.283, 1.342, 20.78], [2.81, 4.833, 20.581], [1.395, 6.587, 21.063], [9.07, 6.81, 14.58], [1.163, 7.341, 14.665], [0.281, 4.837, 20.777], [0.289, 7.075, 12.554], [8.991, 1.411, 15.16], [7.659, 9.809, 11.864], [0.871, 8.143, 17.047], [5.598, 4.528, 15.276], [2.199, 5.495, 15.076], [0.648, 5.072, 18.438], [2.511, 9.728, 12.549], [8.164, 8.206, 16.88], [9.234, 3.302, 12.018], [8.431, 4.236, 14.071], [4.616, 1.469, 14.538], [2.943, 9.589, 16.759], [4.097, 5.776, 18.836], [9.773, 9.047, 11.769]]}, "run_times": ["melt and quench of 2 cells with the learned potential PET-MAD, 64 runs (159 atoms): 1,928 to 5,851 s each on 4 vCPUs (AMD EPYC, Intel Xeon).", "r²SCAN relaxation, 124 runs (159 atoms): 124 to 1,254 s each on 16 vCPUs (AMD EPYC, Intel Xeon).", "HSE06 single point, 4 runs (159 atoms): 362 to 1,818 s each on 16 vCPUs (AMD EPYC, Intel Xeon)."]}